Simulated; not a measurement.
{"defect": "a dangling bond on Si, backed by two Si and one O", "passivant": "Al in place of the Si", "place": "0.6 Å into the Si from interface 1, the upper (001) face of Si under SiO₂", "stack": "HfO₂/SiO₂ on Si(001)", "series": ["one dangling bond's passivants (at H102, a dangling bond on Si, backed by two Si and one O) in a stack of HfO₂/SiO₂ on Si(001), by the passivant", "Al in place of the Si on the dangling bonds in a stack of HfO₂/SiO₂ on Si(001)", "Al in place of the X (X is the site's own atom), at the dangling bond that H102 leaves in a stack of HfO₂/SiO₂ on Si(001), and in stacks of the same bonding, by the channel's share of Ge"], "model": "The clean cell has 289 atoms and is 10.9 × 10.9 Å in the plane. It repeats 16 Å of Si, 6 Å of amorphous SiO₂, 10 Å of amorphous HfO₂ and 6 Å of amorphous SiO₂, with no vacuum. The cell is a periodic stack of 16 Å of Si(001), at its own r²SCAN lattice in the plane, and 10 Å of amorphous HfO₂, of about 9.5 g/cm³, with 6 Å of amorphous SiO₂ between them on each side. The channel's two faces have 24 Si–O and 4 Si–H bonds, and 2 Si–Si between their own atoms. The film has just enough oxygen to close every shell. The learned potentials NEP89 and PET-MAD melted the film and cooled it over about 160 ps, with restraints that kept the faces' chosen bonds, the layers and a small dipole, and kept it from crystallising. It was chosen from several such quenches for a clean gap and a weak field in the channel, in r²SCAN. r²SCAN made and undid 24 defects in it, to let it settle, and relaxed its atoms and its period. A real interface has many local structures, and this is only one model.", "method": "Plane-wave PAW DFT in our DFT code, with waves that fade out about a cutoff of 510 eV and end at 561, the one k-point (¼, ¼, ¼) and 0.01 eV of Gaussian smearing. The meta-GGA r²SCAN and the screened hybrid HSE06 each relaxed all the atoms, at a fixed lattice. The learned potential PET-MAD, which knows no charge, relaxed 12 starts of the bare defect and 16 with the passivant, and proposed their forms. Rough neutral single points, and then the relaxed states' orbitals, suggested which charges could be stable with the Fermi level between about -1.6 and 2.7 eV on HSE06's scale below. No charge past ±4 was tried, nor past ±2 in a cell that differs from the clean one only by an O atom or an added H. r²SCAN relaxed the likeliest forms, and any that were built by rule, with the charge +1, 0 or −1 when bare and +2, +1 or 0 with the passivant. HSE06 relaxed the lowest of them, and further starts. Each charge's lowest state was then solved again with a free spin and a search for lower electronic states. A charge counts only if it stays at the defect, and its periodic images are removed by this study's own solution of Komsa and Pasquarello's model for layered dielectrics. The single points are only of the charges that HSE06 holds. So small a cell can't show a shallow level. A layer's band edges are calculated apart, in the same functional on a k-mesh, and lined up by the potential at its inner atoms. They are the bulk material's, and lack a thin layer's confinement, though a monolayer's are those of the lone sheet. A crystal's have r²SCAN's shift from spin–orbit coupling, which nothing else has, and a glass's lie in the tails of its bands. No energy has vibrations or temperature.", "known_errors": "Against 10 measured activation energies of H₂'s reaction with dangling bonds and of the H's loss, with zero-point terms, HSE06 was 0.35 eV off on average (16% of their size). That missed our marks, but beat predicting no change between like cases. The others' mean misses were: HISS 0.36 eV (17%), r²SCAN 0.39 eV (18%). At the Si and Ge of a channel, its barriers counted from H₂ in the gas were on average 0.33 eV too low (21%), and its energies to free an H atom 0.48 eV too high (18%). Some of the measured barriers count from H₂ dissolved in the oxide, which could move that first error by 0.1 eV (6%) either way. Those are all in Si, SiGe, SiC or SiO₂, and no other material's, passivant's or step's energy was checked. r²SCAN's anharmonic X–H stretches were on average 2.6% from 12 measured ones, some of them on free surfaces. That failed our check, as it did no better between like cases than predicting no change. Against 10 measured levels of dangling bonds at Si and SiC under SiO₂, HSE06 was 0.58 eV off on average (28% of the gap). That failed our check, as it did no better between like cases than predicting no change. On Si its +1/0 levels were on average 0.31 eV too low (28%), and its 0/−1 levels 0.13 eV too high (12%). On SiC those of a C adatom over a second-layer C, which may not be the measured centre, were 2.01 eV too high (62%). Against 46 measured levels of main-group defects in bulk crystals, placed in the middle of such stacks' channels, HSE06 gave a value for 43, and was 0.13 eV off on average (7% of the gap). That missed our marks, but beat predicting no change between like cases. Against 24 measured levels of transition metals placed likewise, HSE06 was 0.18 eV off on average (13% of the gap). That passed our check. Against 9 measured levels in insulators, which are less surely assigned, HSE06 gave a value for 7, and was 0.54 eV off on average (8% of the insulator's calculated gap), mostly too low. That missed our marks, but beat predicting no change between like cases. Against 36 measured valence offsets at insulators, HSE06 was 0.73 eV off on average (36% of their size), mostly too low. That missed our marks, but beat predicting no change between like cases. HSE06's isotropic hyperfine couplings were a median of 22% from 9 measured ones. That missed our marks, but beat predicting no change between like cases. This stack's HSE06 barrier for holes from Si into amorphous SiO₂, as a mean over its interfaces, is 0.61 eV (14%) under the median of 4 laboratories' measurements. This stack's HSE06 barrier for holes from amorphous HfO₂ into amorphous SiO₂, as a mean over its interfaces, is 0.54 eV (53%) under the median of 2 laboratories' measurements. This stack's HSE06 barrier for electrons from the valence edge of Si into amorphous SiO₂, as a mean over its interfaces, is 0.63 eV (15%) under the median of 2 laboratories' measurements. A 4×4 k-mesh moved r²SCAN's formation energies of seven defects by up to 0.03 eV (about 1%) in a stack on Si that is 12 Å wide, and a Si vacancy's by 0.18 eV (about 5%) in one of 11 Å. The search for forms had one round unless the method says two, and it can miss a lower one, above all in a glass. After one round, a harder search put some charge over 0.1 eV lower in r²SCAN in 18 of 70 random defects, by 0.55 eV on average (19% of those formation energies) and up to 1.3. After two, a third round did so in 8 of 50 others, by 0.47 eV on average (23% of those formation energies) and up to 1.0. A state with fewer than two unpaired electrons had our DFT code's light search for lower electronic states, and its standard one lowered none of 180 such states. In 139 defects, VASP's r²SCAN levels on the same structures differed by 0.02 eV on average (0.8% of the first layer's HSE06 gap). In 73 cases drawn at random, a wider search from another seed found a passivated form over 0.1 eV lower in r²SCAN for 21, by up to 3.44 eV (74% of its binding energy). In 69 cases, VASP's r²SCAN binding energy on the same structures differed by 0.03 eV on average (0.5%).", "notes": ["Bare: At a level outside the gap of Si, one of the two charges would in time give its carrier to those bands. It stays at the defect here, since this thin cell's gap is wider or its own atoms hold it.", "With the passivant: Other charges were tried only in r²SCAN, which gave none that HSE06 took up. This cell can't show a shallow level."], "conventions": "Edges, levels and orbitals count from each functional's own valence edge of Si, where that layer comes nearest to the bare defect. A built-in field makes that edge vary with depth, which moves any energy that changes the charge. A binding energy is what it takes to remove the passivant, and a reaction energy is negative where passivation gives energy off. A solid element has its r²SCAN structure, a dense k-mesh, and no spin unless it's Cr, Mn, Fe, Co or Ni. A hybrid's energy for a metal is a doubtful zero, as the program often warned there of an unstable state, and its search lowered Co and Ni by 0.1 to 0.3 eV an atom. An energy at an edge or at mid-gap has the Fermi level there in Si, and each defect in its lowest held charge. Atoms keep their numbers in the clean stack, added ones follow those, and z runs across the layers. Each near atom is at its periodic image nearest the defect, so a bond may cross the cell's edge. An IAO charge is an atom's charge in our DFT code's intrinsic atomic orbitals.", "band_edges_eV": {"HSE06": {"Si": {"valence": 0.0, "conduction": 1.13}, "amorphous SiO₂": {"valence": -3.96, "conduction": 3.52}, "amorphous HfO₂": {"valence": -3.2, "conduction": 2.36}}, "HISS": {"Si": {"valence": 0.0, "conduction": 1.41}, "amorphous SiO₂": {"valence": -4.45, "conduction": 4.1}, "amorphous HfO₂": {"valence": -3.63, "conduction": 2.73}}, "TASK": {"Si": {"valence": 0.0, "conduction": 1.0}, "amorphous SiO₂": {"valence": -3.73, "conduction": 4.77}, "amorphous HfO₂": {"valence": -2.93, "conduction": 2.39}}, "r²SCAN": {"Si": {"valence": 0.0, "conduction": 0.76}, "amorphous SiO₂": {"valence": -3.36, "conduction": 3.0}, "amorphous HfO₂": {"valence": -2.68, "conduction": 1.77}}, "G₀W₀ from HSE06, in the bulk crystal, on HSE06's scale, with no like correction to the defect's levels": {"known_error": "G₀W₀'s edges aren't shown to be better than the hybrids'. It has no vertex terms or vibrations, its gap of Si is 1.41 eV, or 26% over the 1.12 measured at room temperature, and a start from r²SCAN made seven crystals' gaps 6 to 15% narrower.", "Si": {"valence": -0.55, "conduction": 0.86}}}, "reaction_energy_at_mid-gap_eV": {"exchanging atoms with fcc Al and Si": {"HSE06": -0.91, "HISS": -0.96, "r²SCAN": -0.86}}, "effect on the gap of Si": {"bare, it has a deep level in the gap; with the passivant, it is neutral across the gap": ["HSE06", "HISS", "r²SCAN"]}, "lowest_held_charges_as_the_Fermi_level_rises_through_that_gap": {"bare": {"HSE06": ["+1", "0"], "HISS": ["+1", "0"], "TASK": ["+1", "0"], "r²SCAN": ["+1", "0"]}, "passivated": {"HSE06": ["0"], "HISS": ["0"], "r²SCAN": ["0"]}}, "charge_transition_levels_eV": {"bare": {"+1/0": {"HSE06": 0.4, "HISS": 0.5, "TASK": 0.17, "r²SCAN": 0.11}, "0/−1": {"HSE06": 1.35, "HISS": 1.69, "TASK": 1.27, "r²SCAN": 1.07}}, "passivated": "No deep level was found."}, "agreement_of_the_functionals": {"all_give_the_reaction_with_the_elements_one_sign": true, "all_give_one_effect_on_the_gap": true}, "bare_at_mid-gap_in_HSE06": [{"charge": "0", "net_spin_moment_mu_B": 1, "atoms": [{"atom": "Si91", "bonds_angstrom": {"O97": 1.659, "Si81": 2.315, "Si88": 2.324}, "bond_angles_degrees": [107.5, 107.9, 112.8], "iao_charge": 0.52, "iao_charge_in_the_clean_stack": 0.67}], "largest_move_of_a_host_atom_angstrom": {"within 5 Å": 0.06, "beyond": 0.03}, "hirshfeld_spins": {"Si91": 0.55}, "hyperfine_couplings_MHz": [{"atom": "Si91", "isotope": "Si-29", "isotropic": -464.3, "principal_values": [-597.8, -399.1, -396.1]}, {"atom": "Si81", "isotope": "Si-29", "isotropic": -28.8, "principal_values": [-41.5, -23.4, -21.6]}, {"atom": "Si88", "isotope": "Si-29", "isotropic": -28.7, "principal_values": [-41.3, -23.4, -21.5]}, {"atom": "O97", "isotope": "O-17", "isotropic": -25.5, "principal_values": [-38.6, -19.2, -18.5]}], "localised_orbitals": [{"eV": 0.03, "spin": "up", "filling": 1.0, "share_on_the_near_atoms": 0.78, "largest_shares": {"Si91": 0.4, "Si81": 0.08, "Si88": 0.08}}], "included_correction_for_periodic_images_eV": 0.0}], "passivated_in_HSE06": [{"charge": "0", "net_spin_moment_mu_B": 0, "atoms": [{"atom": "Al290", "bonds_angstrom": {"O97": 1.702, "Si88": 2.375, "Si81": 2.376}, "bond_angles_degrees": [113.3, 115.2, 115.7], "iao_charge": 0.72}], "new_bonds_angstrom": {"Si81–Al290": 2.38, "Si88–Al290": 2.38, "O97–Al290": 1.7}, "largest_move_of_a_host_atom_angstrom": {"within 5 Å": 0.2, "beyond": 0.1}, "included_correction_for_periodic_images_eV": 0.0, "near_atoms_angstrom": {"Al290": [0.0, 0.0, 0.0], "O97": [-1.06, -1.12, 0.72], "Si88": [-1.05, 1.86, -1.05], "Si81": [1.75, -1.03, -1.23], "O129": [-0.64, 0.83, 2.84], "Si94": [-2.14, -2.22, 0.2], "O272": [1.18, -1.11, 2.98], "Si80": [-2.4, 0.39, -2.38], "Si73": [0.33, -2.39, -2.51], "Si217": [-0.28, -0.6, 3.55], "Si90": [2.8, -2.6, 0.06], "Si96": [-2.55, 2.81, 0.46], "Si76": [3.12, 0.44, -2.41], "Si75": [0.36, 3.12, -2.44], "O101": [3.25, -1.82, 1.42], "Si85": [-3.77, -0.97, -0.97], "Si70": [-1.05, -0.98, -3.77]}}], "charges_tried_and_not_held_with_the_passivant": {"r²SCAN": {"+2": "a hole lay in the stack's own filled states, wholly or in part", "+1": "a hole lay in the stack's own filled states, wholly or in part"}}, "run_times": ["r²SCAN relaxation in our DFT code, 17 runs (288 to 289 atoms): 144 to 464 s each on 16 vCPUs (AMD EPYC).", "search of the defect's forms with the learned potential PET-MAD, 2 runs (288 atoms): 327 to 442 s each on 16 vCPUs (AMD EPYC).", "r²SCAN single point with a search for lower states in our DFT code, 2 runs (288 to 289 atoms): 183 to 184 s each on 32 vCPUs (AMD EPYC).", "r²SCAN rough single points on the proposed forms in our DFT code, 4 runs (288 atoms): 39 to 135 s each on 16 vCPUs (AMD EPYC).", "r²SCAN single point with a search for lower states in our DFT code, 3 runs (288 atoms): 22 to 35 s each on one H200.", "HSE06 relaxation in our DFT code, 2 runs (288 to 289 atoms): 336 to 481 s each on 32 vCPUs (AMD EPYC).", "HSE06 single point with a search for lower states in our DFT code, 2 runs (288 to 289 atoms): 74 to 81 s each on one H100.", "HSE06 relaxation in our DFT code, 2 runs (288 atoms): 25 to 31 s each on one H200.", "HSE06 relaxation in our DFT code (288 atoms): 44 s on one H100.", "HSE06 single point with a search for lower states in our DFT code, 3 runs (288 atoms): 68 to 74 s each on one H200.", "HISS single point with a search for lower states in our DFT code, 5 runs (288 to 289 atoms): 94 to 114 s each on one H200.", "TASK single point with a search for lower states in our DFT code, 2 runs (288 atoms): 18 to 39 s each on one H200.", "TASK single point with a search for lower states in our DFT code (289 atoms): 215 s on 32 vCPUs (AMD EPYC).", "TASK single point with a search for lower states in our DFT code (288 atoms): 37 s on one H100."]}